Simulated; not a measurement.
{"material": "amorphous SiO₂/largely crystalline HfO₂ with an oxide layer of 50% Sc and 50% Tc", "family": "dipole layers between amorphous silica and largely crystalline hafnia", "design": {"dopant": "Sc", "codopant": "Tc", "share": 50}, "added_cations_1e14_per_cm2": {"Sc": 3.63, "Tc": 3.63}, "method": "Learned potentials made this structure. NEP89 quenched the two films, and PET-MAD relaxed them, and then, with every mass set to 25 u, melted the middle of the stack at 5000 K, held it at 3200 K for 4.5 ps, cooled it to 1400 K in 9 ps and then to 100 K, and relaxed it. r²SCAN at 500 eV (PAW, Γ point, dipole correction) then relaxed it for up to 12 steps, towards 0.12 eV/Å. Atoms tagged 0 stayed where the potentials put them, and those tagged 2 moved as one body. The undoped stacks' and crystalline oxides' values were calculated beforehand in the DFT code, with the same PAW files. A threshold shift is the vacuum step of a blank, which is the same stack with a layer of HfO₂, less this stack's. In trials with Tc alone, no chain of bonds joined the silica to the hafnia in 8 of 11 cells. The shift of such a cell is that of two separate faces with the oxide between them, and not of a bonded gate stack.", "check_against_measurements": "This method missed its check: for six elements, differences between mean shifts were 0.32 V off, where 0.25 was allowed and predicting no change gives 0.44. That supports a large change's direction, and not its size. The other quantities are unchecked. Measured with Sc alone, in other stacks: −0.05 V for a whole film of its oxide, with fixed charge taken out (Adachi et al., ECS Transactions 11(4), 157, 2007). No measured shift was compared for Tc.", "limits": "There is no silicon channel, gate metal or fixed charge, and the layer was put at the interface by hand. The potentials have no explicit long-range electrostatics. PET-MAD's energies favour large dipoles more than r²SCAN's do, so it probably exaggerates differences between layers. The slab's free faces can set its gap. The melt's height is fixed by an assumed volume for each oxide, which the added thickness mostly repeats.", "note": "This is one small glass. Its step scatters from glass to glass by 0.6 to 1.2 V, depending on the layer, so only the mean of many is a prediction. A state's shares are as the DFT code divides it among the atoms, and another division would give other shares.", "zero_of_the_shifts": "The blank only adds HfO₂ to HfO₂, which should shift nothing, yet its vacuum step lies 0.26 ± 0.05 V from that of the stack with no layer, for an unknown cause. So the zero of these shifts is unsure by about that much, and those from the blank were mostly more negative than the measured ones. This layer's mean shift is negative from the blank and positive from the stack with no layer, so the calculation doesn't show which way it moves a threshold.", "threshold_shift_of_all_cells_V": {"mean": -0.241, "standard_error": 0.084, "cells": 105, "mean_from_the_stack_with_no_layer": 0.039}, "left_out_of_the_mean_because": "the gap was under 0.2 eV", "r2SCAN": {"vacuum_step_hafnia_less_silica_eV": -2.914, "slab_gap_eV": 0.053, "highest_filled_state_shares": {"Si": 0.04, "O": 0.96, "Hf": 0.0, "Tc": 0.0, "Sc": 0.0}, "lowest_empty_state_shares": {"Si": 0.01, "O": 0.47, "Hf": 0.0, "Tc": 0.5, "Sc": 0.02}, "threshold_shift_V": 1.136, "largest_force_left_eV_per_angstrom": 0.083, "dopants": {"Sc": {"effective_coordination_number": 5.31, "oxygen_bond_angstrom": 2.089, "share_of_its_oxygens_on_Si": 0.05, "share_of_its_oxygens_on_Hf": 0.79}, "Tc": {"effective_coordination_number": 3.92, "oxygen_bond_angstrom": 1.721, "share_of_its_oxygens_on_Si": 0.12, "share_of_its_oxygens_on_Hf": 0.19}}, "Si_O_Si_bridges": 47, "oxygens_on_one_Si": 3, "O_O_bonds": 0}, "structure_from_the_learned_potentials": {"cell_angstrom": [10.5, 10.5, 31.0], "elements": "Si O O Si O O O O O O O O O O Si O O O O Si O Si O Si O O O Si O O Si O Si Si O O O O O Si O O Si Si Si Si Si O O O O O O Si Si O O O Si Si Si Si O O O O O O Si Si O O O O O Hf O O Hf Hf O O O Hf Hf O Hf O Hf O O Hf O O O O O O O O O O Hf Hf O Hf O Hf Hf Hf O O Hf O O O O O O O O Hf O O O O O O Hf O O Hf O Hf Hf O Hf O Hf Hf Hf O O O O O O O Tc O Sc O Sc Tc O O Tc O Sc O O Tc O O O O O Sc O O O O", "tags": "0110000011001011011111110101001001100110111010111110011011000011000001101222211212122212221112222212212111211111211122111211212112221111222121221111111111111111111111111111", "positions_angstrom": [[5.218, 5.362, 8.21], [1.672, 6.236, 11.13], [8.168, 3.867, 9.508], [4.324, 3.213, 6.321], [1.137, 1.319, 6.137], [6.629, 0.207, 6.34], [0.399, 10.289, 8.291], [4.559, 6.758, 7.651], [2.812, 4.006, 10.218], [3.069, 0.22, 13.463], [2.836, 3.386, 5.68], [2.194, 7.564, 6.867], [0.747, 8.163, 10.186], [7.838, 1.337, 8.457], [1.583, 3.128, 9.601], [9.477, 6.216, 10.173], [4.456, 1.588, 6.45], [9.071, 9.382, 9.976], [6.3, 6.984, 11.938], [0.475, 4.179, 13.007], [5.529, 5.485, 9.787], [4.508, 9.729, 9.626], [3.817, 0.074, 10.814], [6.215, 2.639, 12.195], [0.028, 6.51, 5.719], [10.196, 0.069, 12.109], [10.154, 7.907, 7.872], [0.132, 6.82, 11.226], [5.563, 3.87, 5.445], [4.366, 4.037, 7.744], [0.004, 1.548, 11.499], [4.326, 9.26, 6.499], [7.028, 4.199, 6.147], [9.45, 4.867, 9.322], [9.89, 7.925, 12.217], [3.38, 8.829, 8.863], [7.637, 2.713, 6.355], [5.721, 8.834, 10.242], [10.413, 2.68, 12.682], [1.472, 2.885, 6.416], [4.053, 5.679, 11.922], [7.708, 9.298, 12.111], [6.276, 8.622, 11.76], [0.607, 7.782, 6.549], [2.652, 5.041, 11.484], [0.201, 0.11, 6.67], [9.266, 9.289, 11.607], [6.176, 4.251, 12.081], [0.425, 4.269, 14.715], [10.421, 1.719, 18.268], [5.257, 9.498, 12.698], [1.792, 2.91, 8.007], [9.182, 0.542, 6.358], [5.572, 5.625, 11.408], [8.007, 2.27, 9.761], [9.522, 5.233, 7.768], [6.789, 2.044, 10.811], [1.349, 1.828, 10.585], [10.381, 8.952, 9.104], [7.81, 1.194, 6.855], [5.103, 0.162, 6.892], [3.623, 8.076, 7.438], [0.252, 4.017, 9.756], [9.317, 1.751, 10.463], [5.194, 0.178, 8.499], [0.514, 9.245, 5.835], [6.644, 5.122, 7.442], [0.252, 3.848, 5.943], [9.777, 5.136, 6.181], [4.232, 0.253, 12.376], [2.068, 4.174, 12.735], [8.309, 4.967, 5.459], [8.213, 1.611, 19.599], [5.401, 8.432, 23.73], [5.402, 5.713, 23.546], [1.904, 6.967, 25.127], [1.903, 5.714, 23.546], [0.084, 9.622, 18.164], [9.042, 5.682, 21.393], [5.399, 1.712, 25.119], [7.116, 9.796, 21.805], [3.649, 0.419, 25.484], [3.586, 4.517, 21.864], [7.15, 9.55, 24.016], [0.151, 4.305, 24.033], [1.898, 3.187, 23.737], [1.846, 5.85, 21.357], [7.147, 2.859, 25.553], [8.898, 1.712, 25.122], [8.9, 3.19, 23.74], [0.318, 9.78, 21.846], [8.887, 0.332, 18.232], [5.419, 1.928, 19.69], [7.15, 8.114, 25.549], [1.894, 0.463, 23.532], [8.905, 5.718, 23.552], [8.897, 0.465, 23.533], [1.903, 8.434, 23.729], [0.218, 4.525, 21.897], [0.148, 2.858, 25.555], [5.399, 0.461, 23.532], [3.632, 1.855, 21.618], [3.65, 4.302, 24.026], [1.94, 0.728, 21.393], [2.23, 9.146, 16.259], [7.128, 8.678, 20.032], [3.652, 8.115, 25.548], [0.266, 3.204, 19.688], [5.23, 5.748, 21.458], [8.756, 0.819, 21.457], [5.236, 9.886, 19.911], [0.075, 1.811, 21.222], [5.402, 6.966, 25.128], [3.626, 9.795, 21.885], [3.56, 7.01, 21.698], [8.095, 0.018, 14.755], [7.147, 0.417, 25.488], [3.654, 5.67, 25.5], [5.841, 3.421, 15.622], [4.125, 3.402, 17.798], [0.127, 7.033, 21.503], [3.652, 9.55, 24.012], [7.14, 4.852, 21.832], [8.938, 2.56, 15.689], [7.152, 5.671, 25.506], [8.46, 7.205, 20.178], [8.902, 8.436, 23.738], [1.914, 7.349, 19.83], [0.297, 8.608, 20.172], [5.401, 3.186, 23.734], [0.159, 5.671, 25.509], [1.897, 1.712, 25.12], [9.004, 4.208, 19.993], [1.647, 0.557, 17.962], [5.346, 0.777, 21.447], [5.609, 7.389, 20.342], [0.152, 9.552, 24.014], [0.146, 0.417, 25.489], [8.904, 6.969, 25.134], [3.674, 8.419, 20.277], [7.15, 4.304, 24.031], [7.194, 9.583, 18.234], [3.648, 2.86, 25.549], [0.156, 8.115, 25.548], [4.894, 1.773, 12.511], [4.01, 8.084, 18.171], [2.042, 9.845, 19.862], [5.489, 0.71, 15.076], [3.301, 7.788, 16.587], [1.855, 4.453, 19.84], [3.656, 3.266, 20.058], [5.315, 4.507, 19.934], [7.057, 3.315, 20.142], [9.724, 4.059, 16.005], [8.999, 9.81, 20.064], [3.773, 0.404, 17.455], [7.105, 1.303, 15.115], [10.462, 4.192, 17.552], [3.166, 0.429, 15.387], [2.416, 6.363, 16.531], [1.664, 1.296, 16.156], [5.55, 4.147, 17.152], [7.22, 1.276, 16.961], [7.073, 1.945, 21.786], [7.163, 2.286, 13.55], [10.232, 5.447, 12.437], [8.576, 5.261, 15.859], [5.536, 0.507, 18.224], [4.446, 7.86, 15.363], [7.014, 3.812, 18.026], [2.098, 1.886, 19.539], [5.307, 5.808, 16.984]]}, "structure_after_r2SCAN": {"cell_angstrom": [10.5, 10.5, 31.0], "elements": "Si O O Si O O O O O O O O O O Si O O O O Si O Si O Si O O O Si O O Si O Si Si O O O O O Si O O Si Si Si Si Si O O O O O O Si Si O O O Si Si Si Si O O O O O O Si Si O O O O O Hf O O Hf Hf O O O Hf Hf O Hf O Hf O O Hf O O O O O O O O O O Hf Hf O Hf O Hf Hf Hf O O Hf O O O O O O O O Hf O O O O O O Hf O O Hf O Hf Hf O Hf O Hf Hf Hf O O O O O O O Tc O Sc O Sc Tc O O Tc O Sc O O Tc O O O O O Sc O O O O", "tags": "0110000011001011011111110101001001100110111010111110011011000011000001101222211212122212221112222212212111211111211122111211212112221111222121221111111111111111111111111111", "positions_angstrom": [[5.218, 5.362, 8.21], [1.597, 6.193, 11.127], [8.118, 3.872, 9.494], [4.324, 3.213, 6.321], [1.137, 1.319, 6.137], [6.629, 0.207, 6.34], [0.399, 10.289, 8.291], [4.559, 6.758, 7.651], [2.739, 3.933, 10.282], [2.9, 0.241, 13.319], [2.836, 3.386, 5.68], [2.194, 7.564, 6.867], [0.73, 8.15, 10.199], [7.838, 1.337, 8.457], [1.517, 3.094, 9.593], [9.423, 6.206, 10.169], [4.456, 1.588, 6.45], [9.068, 9.378, 9.98], [6.188, 7.033, 11.977], [0.401, 4.168, 12.996], [5.494, 5.505, 9.797], [4.491, 9.744, 9.604], [3.754, 0.11, 10.744], [6.05, 2.683, 12.079], [0.028, 6.51, 5.719], [10.155, 0.047, 12.126], [10.154, 7.907, 7.872], [0.074, 6.81, 11.207], [5.563, 3.87, 5.445], [4.366, 4.037, 7.744], [-0.09, 1.534, 11.51], [4.326, 9.26, 6.499], [7.028, 4.199, 6.147], [9.408, 4.856, 9.308], [9.85, 7.914, 12.208], [3.38, 8.829, 8.863], [7.637, 2.713, 6.355], [5.69, 8.863, 10.252], [10.394, 2.657, 12.707], [1.472, 2.885, 6.416], [3.975, 5.678, 11.919], [7.665, 9.3, 12.12], [6.214, 8.669, 11.772], [0.607, 7.782, 6.549], [2.583, 5.01, 11.501], [0.201, 0.11, 6.67], [9.221, 9.284, 11.61], [6.103, 4.292, 12.087], [0.235, 4.26, 14.713], [10.02, 1.832, 18.077], [5.205, 9.612, 12.671], [1.792, 2.91, 8.007], [9.182, 0.542, 6.358], [5.496, 5.668, 11.41], [7.91, 2.285, 9.751], [9.522, 5.233, 7.768], [6.586, 2.107, 10.685], [1.209, 1.78, 10.539], [10.381, 8.952, 9.104], [7.81, 1.194, 6.855], [5.103, 0.162, 6.892], [3.623, 8.076, 7.438], [0.191, 3.986, 9.763], [9.106, 1.765, 10.638], [5.194, 0.178, 8.499], [0.514, 9.245, 5.835], [6.644, 5.122, 7.442], [0.252, 3.848, 5.943], [9.777, 5.136, 6.181], [4.124, 0.308, 12.301], [2.004, 4.207, 12.804], [8.309, 4.967, 5.459], [7.854, 1.785, 19.447], [4.965, 8.518, 23.554], [4.966, 5.799, 23.369], [1.468, 7.053, 24.951], [1.467, 5.8, 23.369], [-0.377, 9.725, 17.983], [8.629, 5.79, 21.225], [4.963, 1.798, 24.943], [6.678, 9.892, 21.622], [3.213, 0.505, 25.307], [3.151, 4.599, 21.696], [6.714, 9.636, 23.84], [-0.285, 4.391, 23.857], [1.462, 3.273, 23.561], [1.422, 5.925, 21.187], [6.711, 2.945, 25.377], [8.462, 1.798, 24.945], [8.464, 3.276, 23.564], [-0.134, 9.849, 21.677], [8.467, 0.464, 18.054], [5.004, 2.0, 19.51], [6.714, 8.2, 25.373], [1.458, 0.55, 23.356], [8.469, 5.804, 23.376], [8.461, 0.551, 23.356], [1.467, 8.52, 23.553], [-0.228, 4.607, 21.724], [-0.288, 2.945, 25.378], [4.963, 0.547, 23.355], [3.205, 1.93, 21.444], [3.214, 4.388, 23.85], [1.509, 0.788, 21.207], [1.835, 8.972, 16.03], [6.717, 8.796, 19.846], [3.216, 8.202, 25.372], [-0.176, 3.284, 19.527], [4.809, 5.83, 21.278], [8.325, 0.94, 21.288], [4.791, 9.957, 19.714], [-0.338, 1.89, 21.063], [4.966, 7.052, 24.952], [3.196, 9.869, 21.704], [3.14, 7.089, 21.48], [7.872, 0.113, 14.902], [6.711, 0.503, 25.312], [3.218, 5.756, 25.324], [5.711, 3.452, 15.343], [3.894, 3.436, 17.477], [-0.281, 7.11, 21.437], [3.216, 9.636, 23.836], [6.724, 4.964, 21.648], [8.554, 2.741, 15.606], [6.716, 5.757, 25.33], [8.211, 7.418, 20.0], [8.466, 8.523, 23.562], [1.424, 7.423, 19.689], [-0.242, 8.624, 20.048], [4.965, 3.272, 23.558], [-0.277, 5.757, 25.333], [1.461, 1.798, 24.944], [8.586, 4.35, 19.82], [1.19, 0.603, 17.814], [4.912, 0.85, 21.263], [5.264, 7.47, 20.21], [-0.284, 9.638, 23.838], [-0.29, 0.503, 25.313], [8.468, 7.055, 24.958], [3.213, 8.5, 20.074], [6.714, 4.39, 23.855], [6.762, 9.713, 18.067], [3.212, 2.946, 25.373], [-0.28, 8.201, 25.372], [4.715, 1.858, 12.435], [3.567, 7.982, 18.025], [1.6, 9.906, 19.686], [5.242, 0.756, 14.935], [3.032, 7.742, 16.357], [1.426, 4.515, 19.684], [3.229, 3.336, 19.901], [4.879, 4.574, 19.777], [6.635, 3.415, 19.972], [9.414, 4.207, 15.875], [8.561, 9.968, 19.888], [3.318, 0.386, 17.272], [6.814, 1.396, 15.041], [10.06, 4.369, 17.458], [2.709, 0.304, 15.231], [2.328, 6.242, 16.097], [1.173, 1.148, 15.948], [5.289, 4.215, 16.834], [6.806, 1.466, 16.901], [6.625, 2.048, 21.613], [7.001, 2.201, 13.415], [10.149, 5.428, 12.435], [8.383, 5.482, 15.59], [5.094, 0.599, 18.03], [4.276, 8.084, 15.275], [6.659, 4.01, 17.864], [1.684, 1.96, 19.373], [5.014, 5.861, 16.606]]}, "run_times": ["melt and quench of 2 cells with the learned potential PET-MAD, 64 runs (172 atoms): 2,296 to 7,483 s each on 4 vCPUs (AMD EPYC, Intel Xeon).", "r²SCAN relaxation, 128 runs (172 atoms): 174 to 1,281 s each on 16 vCPUs (AMD EPYC, Intel Xeon).", "HSE06 single point, 4 runs (172 atoms): 741 to 2,002 s each on 16 vCPUs (AMD EPYC, Intel Xeon)."]}